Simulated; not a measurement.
{"formula": "La6PdTe2", "space_group": "P-62m", "property": "electric field gradients and quadrupole couplings", "method": {"name": "r²SCAN+rVV10", "program": "our DFT code", "known_error": "In our tests on 74 crystals, none a known magnet or with a U, 83 quadrupole couplings lay typically 10% from the measured ones, but small ones can be far off, and in four salts with nearly degenerate d orbitals Fe's Mössbauer splittings were mostly 1.6 to 3 times too large."}, "notes": ["The gradients are for atoms at rest. Vzz is the tensor's principal value of largest size. A coupling is the size of eQVzz/h, for the isotope's tabulated quadrupole moment Q (Stone, IAEA, INDC(NDS)-0833, 2021). A site's number counts its element's sites in the structure's order.", "Spin–orbit coupling is left out, which can move the gradients at and beside Te. In our tests it moved some heavy elements' by next to nothing, and Bi's in Bi₂Se₃ by over half.", "The gradient at Pd is what is left of large parts that cancel. In our repeats of gradients over 0.3 × 10²¹ V/m² that passed our other checks, our DFT code's and VASP's sizes differed by over a quarter at 3 of 36 sites of Pd and 12 of 55 of Pt."], "caution": "Some of these results are doubtful; see the notes after them.", "values": {"sites": {"La1": {"Vzz_1e21_V_per_m2": 9.01, "asymmetry": 0.21, "Vzz_axis": "at right angles to c (towards a neighbouring Pd)", "isotope": "139La", "quadrupole_coupling_size_MHz": 44.9, "highest_NQR_line_MHz": 9.57}, "La2": {"Vzz_1e21_V_per_m2": 2.22, "asymmetry": 0.4, "Vzz_axis": "at right angles to c", "isotope": "139La", "quadrupole_coupling_size_MHz": 11.0, "highest_NQR_line_MHz": 2.33}, "Pd": {"Vzz_1e21_V_per_m2": 12.3, "asymmetry": 0.06, "isotope": "105Pd", "quadrupole_coupling_size_MHz": 196, "highest_NQR_line_MHz": 58.8}, "Te": {"Vzz_1e21_V_per_m2": -7.19, "asymmetry": 0.03}}}, "structure": {"cell": {"a": 8.864, "c": 4.104}, "sites": [["La", "3f", 0.4195, 0, 0], ["La", "3g", 0.754, 0, 0.5], ["Pd", "1a", 0, 0, 0], ["Te", "2d", "1/3", "2/3", 0.5]], "relaxed_in": "r²SCAN+rVV10", "starting_structure": "a calculated one from the Alexandria database"}, "ground_state": {"method": "r²SCAN+rVV10", "program": "our DFT code", "energy_above_hull_meV_per_atom": 13, "magnetic_order": "ferrimagnetic", "kind_of_order_is_decided_in_this_method": false}, "notes_on_the_results": {"notes": ["At La2, a coarser mesh of k-points changes the gradient by 22%.", "At Pd and Te, a coarser mesh of k-points may change the gradient by up to a quarter, or by 0.04 × 10²¹ V/m² where it is small.", "The gradients are those of the magnetic state, whose order, uneven filling of the orbitals or slight distortion can give a site a gradient or an asymmetry that the structure's symmetry forbids. Where it makes a site's atoms differ, the largest is given. Vzz runs from +8.42 to +9.01 at La1, from +1.55 to +2.22 at La2 and from −7.19 to −6.98 at Te. An NQR line leaves out the hyperfine field of that order, which would split it.", "The remaining notes are on the crystal's structure and ground state.", "Learned potentials relaxed some other structures of this formula and put them higher, and DFT didn't calculate them, so one may still be lower.", "The magnetic order is undecided, since a rougher run with opposed spins, which are slight within the atomic spheres, ended near or below parallel spins and wasn't followed up. DFT often gives a metal weak moments that the real one lacks, so this one's may not be real.", "In its magnetic order, a distortion shifts atoms by up to 0.02 Å, which is averaged out in the structure that is given."]}, "run_times": {"this_property": ["Our DFT code, r²SCAN+rVV10 single point with electric field gradients, with its SCF unconverged, 3 runs (18 atoms, spin-polarised): from 17 min to 29 min (both of those: 180 k-points) on 16 vCPUs (AMD EPYC), summing to 72 min.", "Our DFT code, r²SCAN+rVV10 single point with electric field gradients, 2 runs (18 atoms, spin-polarised): 19 min (180 k-points) and 43 min (330 k-points) on 32 vCPUs.", "Together these used 52 vCPU-hours."]}}